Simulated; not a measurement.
{"formula": "ZnSnN2", "space_group": "I-42d", "property": "Seebeck coefficient against doping and temperature", "of": {"carriers": "holes"}, "method": {"name": "Boltzmann equation at a constant relaxation time, on r²SCAN's bands with spin–orbit coupling", "program": "The DFT code and BoltzTraP2 26.3.1", "known_error": "In our tests on 18 doped crystals with gaps under 1 eV in r²SCAN, it missed 76 measured coefficients by 24 μV/K in the median, and nine in ten by under 100."}, "notes": ["BoltzTraP2 interpolated the bands from 236 k-points that symmetry leaves distinct, and misses further points near the edges by about 1 meV.", "The undoped values hang on the gap, and the coefficient above all on the assumption that electrons and holes have the same relaxation time. At 300 K they hold only for a perfect crystal, since a real one's defects can outnumber so few carriers.", "Each mass is that of one parabolic band with as many holes and the same conductivity or Seebeck coefficient. Those are of the holes alone, and count the undoped crystal's own among them.", "The values without an axis are for grains of all orientations side by side.", "While one sign of carrier conducts, the coefficient depends on how the relaxation time changes with energy, and not on its length. The second set of values has scattering in proportion to the density of states, which in doped crystals missed measurements by more, nearly always falling short, and sometimes had the wrong sign.", "Doping only moves the Fermi level in the static crystal's bands, which is crude at 10²¹ per cm³. Phonon drag and polarons are left out, and whether the crystal can be so doped or so heated isn't calculated."], "caution": "Some of these results are doubtful; see the notes after them.", "values": {"net_doping_per_cm3": [1e+18, 1e+19, 1e+20, 1e+21], "seebeck_coefficient_microvolt_per_K": {"300 K": [630, 433, 241, 84], "600 K": [-3, 495, 327, 146], "900 K": [-126, 150, 368, 190]}, "seebeck_coefficient_with_scattering_by_density_of_states_microvolt_per_K": {"300 K": [478, 360, 186, 56], "600 K": [-306, -376, 208, 106], "900 K": [-151, -225, -222, 126]}, "seebeck_coefficient_by_axis_microvolt_per_K": {"a": {"300 K": [630, 432, 240, 84], "600 K": [-7, 494, 326, 146], "900 K": [-127, 146, 368, 189]}, "c": {"300 K": [631, 434, 241, 84], "600 K": [6, 496, 327, 146], "900 K": [-123, 158, 370, 191]}}, "conductivity_over_relaxation_time_1e18_per_ohm_m_s": {"300 K": [0.027, 0.27, 2.7, 27], "600 K": [0.09, 0.27, 2.7, 26], "900 K": [0.75, 0.54, 2.6, 25]}, "conductivity_over_relaxation_time_by_axis_1e18_per_ohm_m_s": {"a": {"300 K": [0.027, 0.27, 2.7, 26], "600 K": [0.09, 0.27, 2.6, 26], "900 K": [0.76, 0.54, 2.6, 25]}, "c": {"300 K": [0.027, 0.27, 2.7, 27], "600 K": [0.088, 0.28, 2.7, 26], "900 K": [0.74, 0.54, 2.6, 26]}}, "undoped_seebeck_coefficient_microvolt_per_K": {"300 K": -514, "600 K": -225, "900 K": -142}, "undoped_seebeck_coefficient_with_scattering_by_density_of_states_microvolt_per_K": {"300 K": -549, "600 K": -231, "900 K": -140}, "undoped_seebeck_coefficient_by_axis_microvolt_per_K": {"a": {"300 K": -515, "600 K": -226, "900 K": -143}, "c": {"300 K": -510, "600 K": -223, "900 K": -140}}, "undoped_conductivity_over_relaxation_time_1e18_per_ohm_m_s": {"300 K": 0.0015, "600 K": 0.16, "900 K": 0.84}, "undoped_conductivity_over_relaxation_time_by_axis_1e18_per_ohm_m_s": {"a": {"300 K": 0.0015, "600 K": 0.16, "900 K": 0.84}, "c": {"300 K": 0.0014, "600 K": 0.15, "900 K": 0.82}}, "undoped_carriers_of_each_sign_per_cm3": {"300 K": 3200000000000000.0, "600 K": 4.4e+17, "900 K": 2.9e+18}, "fermi_level_below_the_valence_band_top_eV": {"300 K": [-0.11, -0.05, 0.01, 0.13], "600 K": [-0.28, -0.17, -0.05, 0.11], "900 K": [-0.39, -0.31, -0.13, 0.08]}, "conductivity_mass_in_electron_masses": {"300 K": [1.0, 1.0, 1.0, 1.1], "600 K": [1.1, 1.1, 1.1, 1.1], "900 K": [1.1, 1.1, 1.1, 1.1]}, "seebeck_mass_in_electron_masses": {"300 K": [2.9, 2.9, 2.9, 2.9], "600 K": [2.9, 2.9, 2.9, 2.9], "900 K": [2.9, 2.9, 2.9, 2.9]}, "highest_power_factor_over_relaxation_time_1e10_W_per_m_K2_s": {"300 K": 20, "600 K": 56, "900 K": 91}, "doping_at_that_power_factor_per_cm3": {"300 K": 4e+20, "600 K": 1e+21, "900 K": 1e+21}, "seebeck_coefficient_at_that_power_factor_microvolt_per_K": {"300 K": 133, "600 K": 146, "900 K": 190}, "gap_of_these_bands_eV": 0.38}, "structure": {"cell": {"a": 4.745, "c": 9.575}, "sites": [["Zn", "4a", 0, 0, 0], ["Sn", "4b", 0, 0, 0.5], ["N", "8d", 0.2468, 0.25, 0.125]], "relaxed_in": "r²SCAN", "starting_structure": "a calculated one from the Open Quantum Materials Database"}, "ground_state": {"method": "r²SCAN", "program": "dft", "energy_above_hull_meV_per_atom": 8, "magnetic_order": "none"}, "notes_on_the_results": {"notes": ["The undoped crystal's own electrons and holes change the coefficient by 10 μV/K or more up to 10¹⁹ per cm³ at 600 K and up to 10²⁰ at 900 K, and the second set's often at heavier doping and lower temperature too. Those values, of which some even have their sign reversed, hang on the gap, and on giving electrons and holes the same relaxation time. r²SCAN usually makes a gap too narrow. HSE06 gives these bands a gap of 1.18 eV.", "The bands have a gap of 0.38 eV, against a gap of 0.39 eV without spin–orbit coupling.", "Within 0.3 eV of their top, the valence bands have maxima at Γ (one valley) and at Γ (one valley, shared by 2 bands, 0.02 eV lower).", "The highest power factor is sought among the dopings of 10¹⁷ to 10²¹ per cm³ that give the coefficient the carriers' own sign, and leave the Fermi level within 0.5 eV of the gap. At 600 and 900 K it is still rising at one of those limits.", "The remaining notes are on the crystal's structure and ground state.", "The crystal lies 8 meV per atom above another structure of this formula, one from the Materials Project in space group Pna2_1.", "In r²SCAN, a gap as narrow as this crystal's is often half the real one, or less."]}, "run_times": {"this_property": ["r²SCAN+SOC single point with band energies, 3 runs (8 atoms, 200 k-points): from 11 s to 13 s (both of those: bands at 104 k-points) on 16 vCPUs (AMD EPYC), summing to 36 s.", "r²SCAN+SOC single point with band energies (8 atoms, 200 k-points, bands at 8 k-points): 22 s on 4 vCPUs (AMD EPYC).", "BoltzTraP2, band interpolation and Boltzmann transport (8 atoms, 10 bands, 236 irreducible k-points): 16 s on 4 vCPUs (AMD EPYC).", "BoltzTraP2, band interpolation and search for valleys (8 atoms, 10 bands, 236 irreducible k-points): 14 s on 4 vCPUs (AMD EPYC).", "Together these used 13 vCPU-minutes."]}}